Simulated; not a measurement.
{"formula": "Ce3Sn5", "space_group": "Cmcm", "property": "relaxed structure and formation energy", "method": {"name": "r²SCAN", "program": "dft", "known_error": "On alloys and other crystals with few anions or none in our tests, it missed measured formation enthalpies by 0.05 eV per atom and volumes by 1.5% on average."}, "notes": ["A learned potential took the relaxation's first steps, and DFT finished it. No distortion of lower symmetry was looked for, except any that an order of spins or orbitals brings, so the crystal may be unstable against one.", "The values with spin–orbit coupling rest on a further run, with no atom moved and the spins started along c. All the others leave it out.", "The hull is built from a list of measured and predicted phases of these elements, in the same method. Most of those were relaxed by a learned potential and then loosely by DFT, which in a few left the potential's cell as it was.", "The states at the Fermi level are averaged over about 0.1 eV.", "A label such as Ce1 counts that element's sites, in the structure's order.", "The formation energy is relative to fcc Ce and grey Sn.", "r²SCAN leaves the 4f electron of trivalent Ce at the Fermi level, which can make an insulator a metal. A partly filled 4f shell has several states in r²SCAN, and a calculation can end in one that is up to 0.1 eV per atom above the lowest. r²SCAN puts grey tin, the reference for Sn, about 0.1 eV per atom too far below white tin, the metal (against the real difference in Mehl et al., arXiv:2010.07168). So a metal's formation energy can be about 0.1 eV too high for each Sn atom, as our fit to measured intermetallics also finds, with a wide scatter. That changes its energy above the hull only where elemental Sn is a competing phase.", "r²SCAN can give a metal moments that are too large, or that the real one lacks, and can choose the wrong order.", "The moment on Ce is the spin alone, without the orbital moment, which opposes the spin and is usually larger."], "caution": "Some of these results are doubtful; see the notes after them.", "structure": {"cell": {"a": 10.355, "b": 8.305, "c": 10.537}, "sites": [["Ce", "4c", 0, 0.1357, 0.25], ["Ce", "8e", 0.2971, 0, 0], ["Sn", "4c", 0, 0.5249, 0.25], ["Sn", "8f", 0, 0.1821, 0.5476], ["Sn", "8g", 0.21, 0.7833, 0.25]], "relaxed_in": "r²SCAN", "before_relaxation": {"source": "a calculated one from the Materials Project", "space_group": "Cmcm", "cell": {"a": 10.36, "b": 8.299, "c": 10.533}, "sites": [["Ce", "4c", 0, 0.1345, 0.25], ["Ce", "8e", 0.2974, 0, 0], ["Sn", "4c", 0, 0.5245, 0.25], ["Sn", "8f", 0, 0.1821, 0.5479], ["Sn", "8g", 0.2106, 0.7826, 0.25]]}}, "values": {"formation_energy_eV_per_atom": -0.709, "energy_above_hull_meV_per_atom": 6, "cohesive_energy_eV_per_atom": 4.24, "band_gap_eV": 0.0, "states_at_fermi_level_per_eV_per_atom": 0.82, "unenhanced_sommerfeld_coefficient_mJ_per_K2_per_mol_of_atoms": 1.94, "density_g_per_cm3": 7.43, "volume_Å3_per_atom": 28.32, "magnetic_order": "ferromagnetic", "kind_of_order_is_decided_in_this_method": false, "net_moment_μB_per_formula_unit": 3.44, "formation_energy_with_spin_orbit_eV_per_atom": -0.709, "band_gap_with_spin_orbit_eV": 0.0, "states_at_fermi_level_with_spin_orbit_per_eV_per_atom": 0.84, "dimensions_of_bonding": 3, "is_polar": false, "nearest_neighbours_Å": {"Sn–Sn": 3.06, "Ce–Sn": 3.16}, "neighbours": {"Ce1": "9 Sn at 3.16 to 3.65 Å", "Ce2": "10 Sn at 3.32 to 3.53 Å", "Sn1": "6 Sn (2 at 3.06, 2 at 3.24 and 2 at 3.61 Å) and 5 Ce (1 at 3.23 and 4 at 3.38 Å)", "Sn2": "4 Sn (2 at 3.06, 1 at 3.19 and 1 at 3.24 Å) and 6 Ce at 3.16 to 3.46 Å", "Sn3": "4 Sn (3 at 3.06 and 1 at 3.61 Å) and 6 Ce at 3.24 to 3.65 Å"}, "lowest_mixture_of_other_formulas": [{"formula": "Ce2Sn3", "space_group": "P-1", "share_of_atoms": 0.75, "formation_energy_eV_per_atom": -0.746, "structure_is_from": "the Materials Project"}, {"formula": "Ce3Sn7", "space_group": "Cmmm", "share_of_atoms": 0.25, "formation_energy_eV_per_atom": -0.627, "structure_is_from": "the Materials Project"}], "energy_above_that_mixture_meV_per_atom": 6}, "notes_on_the_results": {"notes": ["Another structure of this formula, one built by analogy with a form of Ce₃Ge₅, in space group Fdd2, lies 5 meV per atom above the crystal, which counts as a tie, and its volume is about 5% larger.", "The relaxed crystal is itself among the listed phases, one from the Materials Project, and the Materials Project or the COD lists a sample in its space group.", "The magnetic order is undecided, since the lowest states are too close to rank with confidence."]}, "run_times": {"relaxation_and_ground_state": ["r²SCAN single point, 2 runs (16 atoms): 2.5 min (108 k-points, light settings) and 9.6 min (32 k-points, spin-polarised) on 4 vCPUs (AMD EPYC).", "r²SCAN single point, 32 runs (spin-polarised): from 2.0 min (16 atoms, 108 k-points, light settings) to 45 min (16 atoms, 192 k-points) on 16 vCPUs (AMD EPYC), summing to 4.8 h.", "r²SCAN single point, 4 runs (16 atoms, 192 k-points, spin-polarised): 12 to 21 min each on 32 vCPUs (AMD EPYC), summing to 70 min.", "r²SCAN relaxation, 8 runs (16 atoms, spin-polarised): from 7.2 min (96 k-points, 6 steps) to 57 min (96 k-points, 7 steps) on 16 vCPUs (AMD EPYC), summing to 3.4 h.", "r²SCAN relaxation (16 atoms, 192 k-points, spin-polarised, 6 steps): 32 min on 32 vCPUs (AMD EPYC).", "r²SCAN relaxation, with its SCF unconverged, 2 runs (16 atoms, 96 k-points, spin-polarised): 7.9 to 8.4 min each on 16 vCPUs (AMD EPYC).", "r²SCAN single point, with its SCF unconverged (16 atoms, 192 k-points, spin-polarised): 13 min on 16 vCPUs (AMD EPYC).", "r²SCAN single point with band energies (16 atoms, 192 k-points, bands at 161 k-points, spin-polarised): 4.9 min on 16 vCPUs (AMD EPYC).", "r²SCAN single point with density of states (16 atoms, 48 k-points, 384-point k-mesh for the density of states, spin-polarised): 2.0 min on 16 vCPUs (AMD EPYC).", "r²SCAN+SOC single point with density of states (16 atoms, 48 k-points, 384-point k-mesh for the density of states): 30 min on 16 vCPUs (AMD EPYC).", "Together these used 203 vCPU-hours."]}}